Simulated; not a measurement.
{"formula": "KNb5O13", "space_group": "Pbcm", "property": "orbital make-up of the electronic states", "method": {"name": "r²SCAN, with Löwdin's projections of the states", "program": "our DFT code", "known_error": "In our tests on 61 crystals, our DFT code and VASP agreed within 0.05 eV on a centre and 1 point on a share nine times in ten, but another choice of orbitals often changes a share by 10 to 60% of itself, and typically moves a centre by 0.1 eV, or by 0.3 for an early metal's d and 0.7 for a metal's p."}, "notes": ["Our DFT code projects the states on free atoms' orbitals, made orthogonal by Löwdin's method, and our own script averages over energy, so counts and shares are approximate.", "A shell's centre is the mean energy of the middle 80% of its filled states, over all its element's atoms, and its marks are the means around their 10% and 90% points. Its count includes its share of the bonds, so a formally empty shell has one too.", "What a shell has below the lowest energy that is counted, as in the 2s bands of N, O and F, is left out, so its count can be short.", "Energies are from the valence-band top, and states are counted down to −12 eV, or −17 for K 3p. A shell may have gaps between its marks, so its centre is a mean and needn't be a level. Weight in a distant band can pull a mark far out, and the centre too.", "The shares of the highest filled and the lowest empty state are means over any states that are degenerate with them. Those within 0.3 eV can differ, since a flatter band nearby can outweigh that state.", "The rest of the states lies in shells that aren't named, such as most elements' outer s, or in no orbital, as between the atoms. Most metals' empty p shells aren't projected on, so their neighbours' counts and shares take in part of that weight.", "The remaining notes are on the crystal's structure and ground state.", "The gap in r²SCAN is typically 20 to 30% too narrow, by our tests."], "values": {"filled_shells": {"K 3p": {"electrons_per_atom": 6.0, "centre_eV": -11.04, "lower_mark_eV": -11.1, "upper_mark_eV": -10.9}, "Nb 4d": {"electrons_per_atom": 2.5, "centre_eV": -3.56, "lower_mark_eV": -5.0, "upper_mark_eV": -1.5}, "O 2p": {"electrons_per_atom": 4.8, "centre_eV": -2.22, "lower_mark_eV": -4.5, "upper_mark_eV": -0.5}}, "shares_within_0.3_eV_of_the_valence_band_top_percent": {"O 2p": 96, "Nb 4d": 3, "the rest": 1}, "shares_within_0.3_eV_of_the_conduction_band_bottom_percent": {"Nb 4d": 89, "O 2p": 9, "the rest": 2}, "shares_of_the_highest_filled_state_percent": {"O 2p": 98, "Nb 4d": 1, "the rest": 1}, "shares_of_the_lowest_empty_state_percent": {"Nb 4d": 93, "O 2p": 6, "the rest": 1}}, "structure": {"cell": {"a": 5.693, "b": 10.778, "c": 16.814}, "sites": [["K", "4d", 0.2106, 0.1744, 0.25], ["Nb", "4c", 0.324, 0.25, 0], ["Nb", "8e", 0.1671, 0.5653, 0.0766], ["Nb", "8e", 0.3411, 0.6325, 0.6369], ["O", "4d", 0.368, 0.8455, 0.25], ["O", "8e", 0.091, 0.5168, 0.6363], ["O", "8e", 0.1284, 0.7181, 0.1268], ["O", "8e", 0.1286, 0.107, 0.504], ["O", "8e", 0.3571, 0.6232, 0.5125], ["O", "8e", 0.406, 0.2474, 0.11], ["O", "8e", 0.4076, 0.0047, 0.6364]], "relaxed_in": "r²SCAN", "starting_structure": "a measured one from the Crystallography Open Database"}, "ground_state": {"method": "r²SCAN", "program": "our DFT code", "energy_above_hull_meV_per_atom": 0, "magnetic_order": "none"}, "notes_on_the_results": {"notes": ["The highest energy at which K 3p holds most of the states is −10.93 eV, and the next band begins 5.65 eV above that."]}, "run_times": {"this_property": ["Our DFT code, r²SCAN single point with density of states (76 atoms, 45 k-points, 240-point k-mesh for the density of states): 15 min on 16 vCPUs (Intel Xeon)."]}}